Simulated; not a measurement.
{"material": "amorphous Ge₅Te₈₈Se₇", "nominal_atomic_percent": {"Ge": 5.0, "Se": 7.0, "Te": 88.0}, "how_its_cells_were_made": "A learned potential (a NEP) cooled 6 melts of about 100 atoms (starting temperature 1200 K) at 0.7 K/ps, under 0.3 GPa, and another, PET-MAD, annealed them. VASP, in r²SCAN+rVV10 without spin, then relaxed each glass's atoms and volume at 0 K. The melts were cooled under a load, which was chosen to bring six trial glasses near their measured densities. So fast a quench leaves more disorder than a real glass has, and the composition may really crystallise or unmix.", "cells": 6, "density": {"method": "The volume that VASP's r²SCAN+rVV10 gave after the learned potential's quench.", "known_error": "It was about 4% under the measured density in 32 chalcogenide glasses and films.", "g_per_cm3": 5.63}, "thermal_conductivity": {"method": "Calculated by the harmonic theory of Allen and Feldman, in r²SCAN+rVV10 without spin, by our plane-wave PAW DFT code. That relaxed each cell's atoms again at its volume, to 0.003 eV/Å, and found its force constants by perturbation theory, at 300 eV and Γ. They were interpolated to 4×4×4 wavevectors, with the long-ranged forces of the Born charges. Those forces are left out in cells 2, 3, 4, 5 and 6, where the filled and empty levels at that k-point, which may be a defect's, lie within 0.5 eV, and the levels there are smeared by 0.05 eV. A mode's diffusivity sums its couplings to the others by the heat flux, and we gave that sum's delta function a Gaussian's standard deviation of 0.25 to 0.26 meV, which is four spacings of the lower half of the modes. The modes have Bose–Einstein statistics, and the structure is frozen at every temperature. Anharmonicity, the long free paths of sound waves, any electrons' heat and a film's interfaces are left out.", "known_error": "It usually reads low, and it failed its check on changes. For about 35 chalcogenide glasses and films at room temperature, it gave a median of about 0.75 of the measured value, and 0.6 to 1.15 for eight in ten. Most bulk selenides read about 0.7, as did Ge₂Sb₂Te₅, the best-measured film, while one laboratory's films and two Te-rich glasses mostly read high. It followed the changes among bulk Ge–Ga–Se glasses, but among like tellurides it did worse than assuming none. Other temperatures are unchecked, and many such glasses soften or crystallise below 600 K.", "numerical_tests": "In tests on about ten chalcogenide cells, another k-point moved the value at 300 K by up to 4%, and the recommended 500 eV by about 1% at most. Leaving out the Born charges' forces lowered it by 2 to 6%. VASP's force constants, with our own sum, gave 7% more in one cell. Twice the atoms moved GeSe₂'s by −1 ± 3%.", "cautions": ["Some of these results are doubtful; see the notes after them."], "at_300_k_w_per_m_k": 0.146, "its_standard_error_over_the_cells": 0.003, "by_cell_at_300_k_w_per_m_k": {"1": 0.152, "2": 0.148, "3": 0.152, "4": 0.134, "5": 0.142, "6": 0.149}, "thermal_diffusivity_at_300_k_mm2_per_s": 0.129, "by_temperature_w_per_m_k": {"100 K": 0.139, "150 K": 0.143, "200 K": 0.145, "250 K": 0.146, "300 K": 0.146, "400 K": 0.147, "500 K": 0.147, "600 K": 0.147}, "notes_on_the_results": {"cautions": ["In cells 2, 3, 4 and 6, some interpolated modes away from Γ are imaginary, and are left out.", "In cell 3, halving or doubling the Gaussian changes the value at 300 K by 12%.", "In cell 3, halving or doubling the Gaussian changes the value at 100 K by 13%.", "Cell 1: It had an imaginary mode of 9.2 cm⁻¹ at Γ, and was pushed along that and relaxed again."]}}, "minimum_thermal_conductivity": {"method": "Cahill and Pohl's formula, for comparison, with the speeds of sound from Voigt's averages of VASP's r²SCAN+rVV10 elastic constants. For those a learned potential proposed how the ions follow a strain.", "known_error": "It reads high. For about 35 chalcogenides, the value at 300 K was a median 1.3 times the measured one, and 1.1 to 2.1 for eight in ten. Such cells' Young's moduli average about 14% under the measured ones, so the speeds are probably a little low.", "longitudinal_and_transverse_speeds_km_per_s": [2.17, 1.15], "at_300_k_w_per_m_k": 0.23, "at_high_temperature_w_per_m_k": 0.23}, "thermodynamics": {"method": "Our harmonic sums over the same r²SCAN+rVV10 modes of our DFT code, at constant volume.", "known_error": "They weren't checked against measurements. They leave out anharmonicity, expansion, the glass transition and the configurational entropy.", "heat_capacity_j_per_g_k": {"100 K": 0.173, "150 K": 0.189, "200 K": 0.195, "250 K": 0.199, "300 K": 0.201, "400 K": 0.203, "500 K": 0.203, "600 K": 0.204}, "vibrational_entropy_at_300_k_j_per_k_and_mole_of_atoms": 50.8, "zero_point_energy_mev_per_atom": 17.1}, "vibrations": {"method": "Our sums over the same harmonic r²SCAN+rVV10 modes and Allen–Feldman diffusivities of our DFT code, with the cells pooled. A participation ratio is 1 where all atoms share a mode's energy equally.", "known_error": "They weren't checked against measurements. In four cells of various glasses, VASP's wavenumbers agreed within about 5 cm⁻¹ (root mean square). So small a cell describes the lowest band poorly, and overstates a localised mode's participation ratio.", "columns": ["per cent of the modes", "their mean diffusivity in mm²/s", "per cent of the conductivity at 300 K", "their mean participation ratio at Γ", "per cent of the infrared intensity at Γ, by the Born charges of cell 1"], "by_wavenumber_per_cm": {"0 to 20": [4.3, 0.466, 15.7, 0.45, 1.3], "20 to 40": [13.9, 0.26, 28.5, 0.51, 8.1], "40 to 60": [16.9, 0.183, 24.4, 0.49, 12.5], "60 to 80": [16.6, 0.126, 16.5, 0.43, 13.8], "80 to 100": [11.5, 0.078, 7.0, 0.3, 17.4], "100 to 120": [7.1, 0.05, 2.7, 0.18, 13.2], "120 to 140": [7.4, 0.04, 2.3, 0.18, 11.6], "140 to 160": [9.5, 0.031, 2.2, 0.18, 8.0], "160 to 180": [6.1, 0.013, 0.6, 0.1, 3.4], "180 to 200": [1.4, 0.002, 0.0, 0.03, 0.5], "200 to 220": [1.7, 0.001, 0.0, 0.03, 2.3], "220 to 240": [1.5, 0.002, 0.0, 0.03, 2.4], "240 to 260": [1.0, 0.002, 0.0, 0.04, 3.9], "260 to 280": [0.8, 0.001, 0.0, 0.03, 0.7], "280 to 300": [0.3, 0.0, 0.0, 0.03, 0.9]}}, "run_times": ["r²SCAN+rVV10 relaxation, perturbation theory with a field and Allen–Feldman sums in our DFT code (100 atoms): 6,489 s on 16 vCPUs (AMD EPYC).", "r²SCAN+rVV10 relaxation, perturbation theory and Allen–Feldman sums in our DFT code, 5 runs (100 atoms): 3,263 to 4,458 s each on 16 vCPUs (AMD EPYC)."]}